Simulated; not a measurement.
{"formula": "Mg2Ga2Sn", "space_group": "P4/mbm", "property": "Mössbauer parameters", "of": {"nucleus": "119Sn"}, "method": {"name": "r²SCAN", "program": "dft", "known_error": "In our tests its isomer shifts missed 27 measured ones by 0.12 mm/s on average, and its splittings were typically a quarter off, and too large for tin(II)."}, "notes": ["The parameters are for atoms at rest. Velocities are for the γ ray of 23.87 keV. The splitting has the sign of eQVzz, for the excited level's tabulated quadrupole moment Q of −132 mb (Stone, IAEA, INDC(NDS)-0833, 2021).", "The isomer shift is against CaSnO₃ or SnO₂, from the density at the nucleus by a straight line that is fitted to the measured shifts of 27 sites. How well it ranks similar crystals hasn't been tested.", "Spin–orbit coupling is left out, which can move the gradients at and beside Sn. In our tests it moved some heavy elements' by next to nothing, and Bi's in Bi₂Se₃ by over half.", "The remaining notes are on the crystal's structure and ground state.", "r²SCAN puts grey tin, the reference for Sn, about 0.1 eV per atom too far below white tin, the metal (against the real difference in Mehl et al., arXiv:2010.07168). So a metal's formation energy can be about 0.1 eV too high for each Sn atom, as our fit to measured intermetallics also finds, with a wide scatter. That changes its energy above the hull only where elemental Sn is a competing phase."], "structure": {"cell": {"a": 7.984, "c": 3.198}, "sites": [["Mg", "4g", 0.181, 0.681, 0], ["Ga", "4h", 0.3835, 0.8835, 0.5], ["Sn", "2b", 0, 0, 0.5]], "relaxed_in": "r²SCAN", "starting_structure": "a calculated one from the Alexandria database"}, "values": {"sites": {"Sn": {"isomer_shift_mm_per_s": 2.61, "quadrupole_splitting_mm_per_s": 0.37, "Vzz_1e21_V_per_m2": -4.45, "asymmetry": 0, "Vzz_axis": "along c (towards a neighbouring Sn)"}}}, "ground_state": {"method": "r²SCAN", "program": "dft", "energy_above_hull_meV_per_atom": 116, "magnetic_order": "none"}, "notes_on_the_results": {"notes": ["By Löwdin's projections, Sn's valence shell holds 1.66 s and 2.75 p electrons, of which the p orbital along the axis of Vzz holds 0.94 electrons, and the two across it 0.91 each on average. These counts move charge from anions to cations, so they compare only between sites with like neighbours, and to about 0.03 electron. In our tests an imbalance of under 0.2 electron followed the gradient poorly. In a few test crystals an s electron was worth about +3.6 mm/s of shift, and a p electron −0.4."]}, "run_times": {"this_property": ["r²SCAN single point with electric field gradients, 2 runs (10 atoms): 10 s (980 k-points) and 17 s (2,106 k-points) on 16 vCPUs (AMD EPYC).", "r²SCAN single point (10 atoms, 396 k-points): 21 s on 4 vCPUs (AMD EPYC).", "Together these used 8.6 vCPU-minutes."]}}